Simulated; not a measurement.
{"material": "amorphous SiO₂/largely crystalline HfO₂ with an oxide layer of 50% Ba and 50% La, at 3.6×10¹⁴ cations/cm²", "family": "thinner and thicker dipole layers between amorphous silica and largely crystalline hafnia", "design": {"dopant": "La", "codopant": "Ba", "share": 50, "cations": 4}, "added_cations_1e14_per_cm2": {"Ba": 1.81, "La": 1.81}, "method": "Learned potentials made this structure. NEP89 quenched the two films, and PET-MAD relaxed them, and then, with every mass set to 25 u, melted the middle of the stack at 5000 K, held it at 3200 K for 4.5 ps, cooled it to 1400 K in 9 ps and then to 100 K, and relaxed it. r²SCAN at 500 eV (PAW, Γ point, dipole correction) then relaxed it for up to 12 steps, towards 0.12 eV/Å. Atoms tagged 0 stayed where the potentials put them, and those tagged 2 moved as one body. The undoped stacks' and crystalline oxides' values were calculated beforehand in the DFT code, with the same PAW files. A threshold shift is the vacuum step of a blank, which is the same stack with a layer of HfO₂, less this stack's. The blank's layer has as many cations as this one. What HSE06 adds to the blank is taken from a blank with eight. No cell was tested for whether bonds still join the silica to the hafnia.", "check_against_measurements": "At this dose the method failed its check. With La, Al and Y, mean shifts from the blank were 0.165 V off, where predicting no shift gives 0.166, though the three came out in the measured order. From the stack with no layer, which wasn't the check's zero, they were 0.05 V off. The measured values were interpolated or scaled from other doses, and the other elements and quantities are unchecked at this one. No measured shift was compared for Ba. Measured with La alone, in other stacks: −55 mV for each 10¹⁴/cm² (Suarez-Segovia et al., IEEE Electron Device Letters), and −0.35 V from a cap of unknown dose (Sato et al., VLSI Symposium 2008).", "limits": "There is no silicon channel, gate metal or fixed charge, and the layer was put at the interface by hand. The potentials have no explicit long-range electrostatics. PET-MAD's energies favour large dipoles more than r²SCAN's do, so it probably exaggerates differences between layers. The slab's free faces can set its gap. The melt's height is fixed by an assumed volume for each oxide, which the added thickness mostly repeats.", "note": "This is one small glass. Its step scatters from glass to glass by 0.6 to 1.2 V, depending on the layer, so only the mean of many is a prediction. A state's shares are as the DFT code divides it among the atoms, and another division would give other shares.", "zero_of_the_shifts": "The blank only adds HfO₂ to HfO₂, which should shift nothing, yet its vacuum step lies 0.21 ± 0.05 V from that of the stack with no layer, for an unknown cause. So the zero of these shifts is unsure by about that much, and those from the blank were mostly more negative than the measured ones.", "threshold_shift_of_all_cells_V": {"mean": -0.642, "standard_error": 0.069, "cells": 128, "mean_from_the_stack_with_no_layer": -0.429}, "r2SCAN": {"vacuum_step_hafnia_less_silica_eV": -1.409, "slab_gap_eV": 4.359, "highest_filled_state_shares": {"O": 0.95, "Si": 0.04, "Hf": 0.0, "La": 0.01, "Ba": 0.0}, "lowest_empty_state_shares": {"O": 0.39, "Si": 0.0, "Hf": 0.61, "La": 0.0, "Ba": 0.0}, "threshold_shift_V": -0.297, "largest_force_left_eV_per_angstrom": 0.089, "dopants": {"Ba": {"effective_coordination_number": 5.48, "oxygen_bond_angstrom": 2.727, "share_of_its_oxygens_on_Si": 0.75, "share_of_its_oxygens_on_Hf": 0.5}, "La": {"effective_coordination_number": 4.56, "oxygen_bond_angstrom": 2.392, "share_of_its_oxygens_on_Si": 0.7, "share_of_its_oxygens_on_Hf": 0.4}}, "Si_O_Si_bridges": 41, "oxygens_on_one_Si": 14, "O_O_bonds": 0}, "structure_from_the_learned_potentials": {"cell_angstrom": [10.5, 10.5, 28.0], "elements": "O O O O O Si Si O Si Si Si Si O O O O O O Si O O O Si O Si Si O Si Si O O O O O O Si O O O O Si O O O O Si Si Si O O O Si Si Si O O O O O O O Si O O O Si O O Si Si O O Hf Hf O Hf Hf O Hf O O O O O Hf O O O O Hf O O Hf Hf Hf Hf Hf O Hf O O Hf Hf O O O O O O O O Hf O O Hf O Hf O O O O O Hf O O Hf O O O O O Hf O O O O Hf O Hf O O O Hf O O La O O O La Ba O Ba", "tags": "111000101010110100111100010011000101110011101011010100111101110001110000212121122211121111122121111122212111222222222221211111122122211121121222111111111", "positions_angstrom": [[7.618, 0.528, 10.022], [1.286, 7.974, 9.503], [0.925, 0.266, 12.235], [3.056, 2.138, 5.247], [9.836, 2.84, 7.54], [6.588, 8.017, 8.496], [9.843, 8.32, 11.397], [6.633, 6.939, 7.292], [2.852, 8.276, 9.283], [5.746, 5.693, 6.804], [7.276, 9.41, 15.514], [9.728, 3.36, 5.985], [8.817, 8.518, 12.6], [4.716, 5.085, 14.242], [7.892, 8.933, 8.342], [1.651, 2.668, 11.566], [4.562, 0.267, 6.414], [6.863, 2.815, 7.48], [6.121, 6.484, 11.395], [3.116, 1.586, 16.313], [5.795, 4.972, 10.894], [6.398, 7.348, 10.008], [1.737, 2.535, 6.081], [1.404, 1.349, 7.157], [3.181, 6.99, 6.66], [0.609, 6.552, 9.766], [0.522, 5.616, 8.489], [4.098, 9.515, 7.281], [2.016, 0.06, 13.465], [3.546, 0.738, 11.106], [2.936, 9.624, 8.432], [5.341, 8.984, 8.17], [10.031, 4.957, 6.11], [10.257, 5.641, 13.025], [1.696, 6.51, 6.259], [0.449, 1.558, 11.319], [3.655, 8.54, 10.633], [5.94, 10.243, 15.251], [3.284, 7.019, 8.294], [5.412, 4.876, 8.166], [3.096, 2.039, 11.957], [0.488, 1.564, 9.678], [7.464, 9.136, 17.144], [1.871, 3.975, 6.849], [3.124, 9.477, 12.974], [6.883, 3.196, 5.885], [1.092, 6.298, 12.411], [4.075, 6.48, 13.714], [3.531, 8.483, 6.158], [0.767, 7.904, 12.188], [0.426, 2.668, 5.125], [4.085, 9.749, 11.663], [5.512, 3.273, 8.28], [0.095, 1.511, 8.112], [9.653, 6.952, 10.403], [7.458, 6.239, 12.269], [1.372, 5.686, 10.914], [9.527, 2.003, 11.859], [6.562, 4.777, 5.756], [4.89, 6.948, 12.376], [9.673, 9.547, 10.353], [8.613, 10.127, 9.189], [9.449, 0.382, 8.014], [4.343, 6.039, 6.08], [8.344, 2.953, 5.277], [5.584, 3.409, 11.259], [5.487, 2.74, 9.777], [5.625, 9.862, 11.976], [0.892, 5.282, 6.95], [4.426, 1.811, 6.038], [4.299, 2.592, 7.461], [5.72, 2.302, 5.19], [7.36, 1.797, 22.445], [0.508, 3.186, 18.671], [2.107, 0.654, 22.864], [0.354, 8.1, 18.766], [3.86, 1.804, 22.445], [5.639, 9.418, 19.272], [9.147, 0.08, 17.328], [2.104, 5.907, 22.872], [0.357, 3.057, 20.866], [9.107, 8.347, 22.814], [2.087, 7.334, 17.972], [1.468, 10.155, 14.902], [3.87, 3.358, 18.674], [5.612, 0.654, 22.868], [4.207, 4.28, 16.91], [2.083, 4.374, 19.204], [0.17, 1.463, 17.505], [7.215, 3.075, 18.768], [7.96, 1.47, 17.948], [0.355, 5.583, 21.058], [3.855, 7.057, 22.442], [8.574, 6.777, 13.908], [9.108, 9.715, 21.336], [5.894, 4.411, 15.754], [7.1, 8.08, 18.777], [5.576, 4.24, 19.336], [9.114, 5.46, 16.815], [5.484, 7.11, 18.249], [9.105, 5.905, 22.875], [0.357, 1.8, 22.445], [5.609, 9.718, 21.34], [8.602, 10.364, 15.364], [5.607, 5.91, 22.872], [2.045, 9.567, 19.242], [6.8, 2.778, 12.057], [2.292, 1.912, 18.796], [7.36, 0.332, 21.047], [5.607, 3.096, 22.82], [9.108, 3.092, 22.828], [2.106, 9.721, 21.336], [2.104, 8.348, 22.808], [0.356, 8.309, 20.855], [7.358, 7.054, 22.444], [0.356, 0.336, 21.05], [9.107, 4.464, 21.353], [7.367, 3.055, 20.866], [5.604, 8.35, 22.814], [3.729, 9.725, 17.215], [3.858, 8.309, 20.856], [0.204, 4.281, 16.955], [1.983, 0.39, 17.547], [9.136, 6.913, 18.282], [7.297, 8.018, 14.759], [4.999, 1.028, 16.447], [5.801, 2.537, 15.394], [7.362, 8.304, 20.858], [3.856, 5.582, 21.059], [4.146, 3.238, 11.995], [3.861, 0.335, 21.052], [5.607, 4.47, 21.35], [2.109, 3.095, 22.82], [5.346, 1.938, 18.204], [9.134, 3.951, 19.186], [9.965, 6.797, 15.517], [0.356, 7.056, 22.442], [7.324, 4.436, 17.304], [3.899, 8.321, 18.64], [9.106, 0.649, 22.866], [9.167, 9.468, 19.16], [7.359, 5.581, 21.058], [2.104, 4.468, 21.349], [3.859, 3.057, 20.863], [3.835, 7.456, 14.945], [7.562, 0.487, 12.272], [7.808, 5.293, 15.083], [2.422, 6.098, 13.338], [0.435, 9.349, 17.195], [1.708, 7.936, 15.542], [2.335, 3.702, 15.085], [2.821, 1.524, 13.507], [8.783, 4.25, 11.048]]}, "structure_after_r2SCAN": {"cell_angstrom": [10.5, 10.5, 28.0], "elements": "O O O O O Si Si O Si Si Si Si O O O O O O Si O O O Si O Si Si O Si Si O O O O O O Si O O O O Si O O O O Si Si Si O O O Si Si Si O O O O O O O Si O O O Si O O Si Si O O Hf Hf O Hf Hf O Hf O O O O O Hf O O O O Hf O O Hf Hf Hf Hf Hf O Hf O O Hf Hf O O O O O O O O Hf O O Hf O Hf O O O O O Hf O O Hf O O O O O Hf O O O O Hf O Hf O O O Hf O O La O O O La Ba O Ba", "tags": "111000101010110100111100010011000101110011101011010100111101110001110000212121122211121111122121111122212111222222222221211111122122211121121222111111111", "positions_angstrom": [[7.612, 0.542, 10.012], [1.279, 7.98, 9.482], [0.92, 0.314, 12.205], [3.056, 2.138, 5.247], [9.836, 2.84, 7.54], [6.588, 8.017, 8.496], [9.82, 8.366, 11.365], [6.633, 6.939, 7.292], [2.846, 8.278, 9.279], [5.746, 5.693, 6.804], [7.093, 9.543, 15.434], [9.728, 3.36, 5.985], [8.803, 8.588, 12.57], [4.628, 5.148, 14.15], [7.892, 8.933, 8.342], [1.653, 2.718, 11.547], [4.562, 0.267, 6.414], [6.863, 2.815, 7.48], [6.088, 6.536, 11.397], [2.972, 1.767, 16.267], [5.766, 5.025, 10.897], [6.387, 7.376, 10.007], [1.737, 2.535, 6.081], [1.404, 1.349, 7.157], [3.181, 6.99, 6.66], [0.582, 6.572, 9.752], [0.522, 5.616, 8.489], [4.098, 9.515, 7.281], [2.004, 0.121, 13.436], [3.541, 0.77, 11.086], [2.936, 9.624, 8.432], [5.341, 8.984, 8.17], [10.031, 4.957, 6.11], [10.214, 5.739, 13.05], [1.696, 6.51, 6.259], [0.448, 1.612, 11.304], [3.638, 8.568, 10.629], [5.73, 10.341, 15.222], [3.284, 7.019, 8.294], [5.412, 4.876, 8.166], [3.094, 2.075, 11.929], [0.488, 1.584, 9.672], [7.322, 9.267, 17.05], [1.871, 3.975, 6.849], [3.096, 9.52, 12.958], [6.883, 3.196, 5.885], [1.04, 6.376, 12.402], [4.018, 6.57, 13.68], [3.531, 8.483, 6.158], [0.745, 7.976, 12.151], [0.426, 2.668, 5.125], [4.073, 9.781, 11.652], [5.512, 3.273, 8.28], [0.095, 1.511, 8.112], [9.627, 6.991, 10.382], [7.422, 6.304, 12.272], [1.322, 5.721, 10.927], [9.538, 2.067, 11.862], [6.562, 4.777, 5.756], [4.852, 7.032, 12.356], [9.69, 9.578, 10.313], [8.602, 10.137, 9.178], [9.449, 0.382, 8.014], [4.343, 6.039, 6.08], [8.344, 2.953, 5.277], [5.576, 3.462, 11.255], [5.493, 2.769, 9.784], [5.609, 9.896, 11.982], [0.892, 5.282, 6.95], [4.426, 1.811, 6.038], [4.299, 2.592, 7.461], [5.72, 2.302, 5.19], [7.176, 1.992, 22.36], [0.338, 3.342, 18.591], [1.923, 0.848, 22.779], [0.163, 8.292, 18.682], [3.675, 1.998, 22.359], [5.467, 9.613, 19.178], [8.968, 0.254, 17.218], [1.92, 6.102, 22.787], [0.172, 3.252, 20.78], [8.923, 8.541, 22.728], [1.918, 7.508, 17.922], [1.418, 10.249, 14.865], [3.691, 3.533, 18.583], [5.427, 0.848, 22.782], [4.044, 4.442, 16.813], [1.904, 4.548, 19.118], [-0.011, 1.622, 17.421], [7.02, 3.226, 18.699], [7.769, 1.626, 17.853], [0.17, 5.777, 20.972], [3.67, 7.252, 22.357], [8.496, 6.905, 13.916], [8.923, 9.909, 21.25], [5.76, 4.528, 15.697], [6.93, 8.254, 18.705], [5.388, 4.416, 19.25], [8.954, 5.589, 16.813], [5.308, 7.291, 18.209], [8.92, 6.1, 22.79], [0.172, 1.994, 22.36], [5.424, 9.913, 21.254], [8.383, 10.543, 15.247], [5.422, 6.104, 22.786], [1.852, 9.759, 19.16], [6.793, 2.844, 12.065], [2.106, 2.082, 18.71], [7.175, 0.526, 20.962], [5.422, 3.29, 22.734], [8.924, 3.286, 22.742], [1.922, 9.915, 21.25], [1.919, 8.543, 22.723], [0.172, 8.503, 20.77], [7.173, 7.249, 22.359], [0.172, 0.53, 20.964], [8.922, 4.659, 21.267], [7.182, 3.249, 20.781], [5.419, 8.544, 22.729], [3.545, 9.879, 17.146], [3.673, 8.504, 20.771], [0.054, 4.42, 16.882], [1.801, 0.557, 17.459], [8.954, 7.089, 18.247], [7.17, 8.165, 14.658], [4.838, 1.162, 16.419], [5.683, 2.651, 15.382], [7.177, 8.498, 20.772], [3.672, 5.776, 20.974], [4.14, 3.273, 11.979], [3.676, 0.53, 20.966], [5.423, 4.664, 21.264], [1.924, 3.289, 22.734], [5.164, 2.095, 18.172], [8.957, 4.14, 19.09], [9.849, 6.937, 15.531], [0.171, 7.251, 22.356], [7.143, 4.597, 17.263], [3.734, 8.494, 18.586], [8.921, 0.843, 22.78], [8.99, 9.67, 19.071], [7.174, 5.776, 20.973], [1.92, 4.662, 21.263], [3.674, 3.252, 20.777], [3.789, 7.52, 14.934], [7.553, 0.549, 12.266], [7.695, 5.435, 15.064], [2.367, 6.2, 13.326], [0.252, 9.511, 17.096], [1.649, 8.032, 15.522], [2.187, 3.823, 14.973], [2.822, 1.571, 13.482], [8.765, 4.318, 11.092]]}, "run_times": ["melt and quench of 2 cells with the learned potential PET-MAD, 64 runs (153 atoms): 1,863 to 4,908 s each on 4 vCPUs (AMD EPYC, Intel Xeon).", "r²SCAN relaxation, 128 runs (153 atoms): 119 to 816 s each on 16 vCPUs (AMD EPYC, Intel Xeon).", "HSE06 single point, 4 runs (153 atoms): 329 to 444 s each on 16 vCPUs (AMD EPYC)."]}